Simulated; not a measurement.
{"formula": "La4Si2O7Se3", "space_group": "I4_1/amd", "property": "pair of antisites", "of": {"defect": "La and Si on each other's sites", "ends_as": "another defect, in which an exchanged atom lies far from the site that it was given", "charge": 0}, "method": {"name": "r²SCAN supercell, relaxed in a fixed cell", "program": "dft", "known_error": "It wasn't checked against measurement; in our tests larger cells changed it by up to 0.52 eV, and may change it by more where the two atoms aren't neighbours or leave their sites."}, "notes": ["Two nearby atoms of unlike elements, from among La and Si, were exchanged in a supercell of 64 atoms that repeats every 11.4 Å, and all atoms were relaxed in the fixed cell.", "Only the neutral defect was calculated, though in a crystal with a gap a charged one may cost less.", "An element's sites are numbered in the order in which the structure lists them.", "The remaining notes are on the crystal's structure and ground state.", "The gap in r²SCAN is typically 20 to 30% too narrow, by our tests."], "caution": "Some of these results are doubtful; see the notes after them.", "values": {"energy_to_exchange_two_nearby_atoms_eV": 5.48}, "structure": {"origin_choice": 2, "cell": {"a": 12.307, "c": 14.75}, "sites": [["La", "16g", 0.1719, 0.4219, 0.875], ["La", "16h", 0, 0.0094, 0.3343], ["Si", "16h", 0, 0.1266, 0.0944], ["O", "8e", 0, 0.25, 0.1376], ["O", "16h", 0, 0.0274, 0.1698], ["O", "32i", 0.1155, 0.1098, 0.0421], ["Se", "4a", 0, 0.75, 0.125], ["Se", "4b", 0, 0.25, 0.375], ["Se", "16f", 0.3529, 0, 0]], "relaxed_in": "r²SCAN", "starting_structure": "a calculated one from the Materials Project"}, "ground_state": {"method": "r²SCAN", "program": "dft", "energy_above_hull_meV_per_atom": 0, "magnetic_order": "none"}, "notes_on_the_results": {"notes": ["The cheapest pair is La2–Si (3.54 Å), whose exchange takes 5.48 eV.", "The exchanged Si ends 1.6 Å and the exchanged La ends 1.0 Å from the site that it was given, so the energy is that of what the swap turns into, and not of a plain pair of antisites. The distances that shorten by 0.4 Å or more, to under 3.6 Å, are 1 La–O from 3.29 to 2.43 Å, 1 O–Si from 2.55 to 1.61 Å, 1 O–Si from 2.44 to 1.67 Å, 1 La–Se from 3.85 to 3.14 Å, 1 Se–Si from 3.02 to 2.23 Å, 1 Se–Si from 3.51 to 2.32 Å and 14 more, which may include new bonds. In all, 1 Si, 1 La and 3 O move by 0.6 to 1.6 Å.", "The crystal's gap in r²SCAN is 2.71 eV, and the swap leaves no level deep in it, and no free electrons or holes.", "A learned potential (PET-OMat) gave DFT its first guess. It also pushed the atoms around this pair to look for other minima, and the lowest that it reached in that way led DFT to a higher form. Also relaxed: La2–Si (3.54 Å) from a pushed guess, 0.31 eV higher. Further pairs were relaxed only with that potential, which puts La2–Si (3.82 Å) and La1–Si (3.32 Å) higher, though it can misrank them."]}, "run_times": {"this_property": ["The learned potential PET-OMat, relaxations of a supercell with an antisite pair (64 atoms, 3 defect positions): 81 s on 16 vCPUs (AMD EPYC).", "r²SCAN relaxation in a fixed cell, 3 runs (64 atoms, 2×2×2 k-mesh): from 49 s (8 steps) to 66 s (10 steps) on 16 vCPUs (AMD EPYC), summing to 3.0 min.", "r²SCAN single point, 6 runs (64 atoms): from 15 s (16 k-points) to 48 s (2×2×2 k-mesh, spin-polarised) on 16 vCPUs (AMD EPYC), summing to 3.9 min.", "r²SCAN single point (64 atoms, 2×2×2 k-mesh): 23 s on 4 vCPUs (AMD EPYC).", "Together these used 2.2 vCPU-hours.", "Its runs, timed or not, include those on the perfect crystal."]}}